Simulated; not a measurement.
{"formula": "MnPS3", "space_group": "C2/m", "property": "orbital make-up of the electronic states", "method": {"name": "r²SCAN+rVV10, with Löwdin's projections of the states", "program": "our DFT code", "known_error": "In our tests on 61 crystals, our DFT code and VASP agreed within 0.05 eV on a centre and 1 point on a share nine times in ten, but another choice of orbitals often changes a share by 10 to 60% of itself, and typically moves a centre by 0.1 eV, or by 0.3 for an early metal's d and 0.7 for a metal's p."}, "notes": ["Our DFT code projects the states on free atoms' orbitals, made orthogonal by Löwdin's method, and our own script averages over energy, so counts and shares are approximate.", "A shell's centre is the mean energy of the middle 80% of its filled states, over all its element's atoms, and its marks are the means around their 10% and 90% points. Its count includes its share of the bonds, so a formally empty shell has one too.", "Energies are from the valence-band top, and states are counted down to −12 eV, or −17 for P 3p and S 3p. A shell may have gaps between its marks, so its centre is a mean and needn't be a level. Weight in a distant band can pull a mark far out, and the centre too.", "The shares of the highest filled and the lowest empty state are means over any states that are degenerate with them. Those within 0.3 eV can differ, since a flatter band nearby can outweigh that state.", "The rest of the states lies in shells that aren't named, such as most elements' outer s, or in no orbital, as between the atoms. Most metals' empty p shells aren't projected on, so their neighbours' counts and shares take in part of that weight.", "The remaining notes are on the crystal's structure and ground state.", "Without a U, the gap in r²SCAN+rVV10 of a compound with moments on an open d shell can be several times too narrow.", "r²SCAN+rVV10 can choose the wrong magnetic order, or give one to a crystal that really has none."], "structure": {"cell": {"a": 6.03, "b": 10.449, "c": 6.781, "beta": 107.02}, "sites": [["Mn", "4g", 0, 0.1673, 0], ["P", "4i", 0.4438, 0, 0.8305], ["S", "4i", 0.2558, 0, 0.248], ["S", "8j", 0.2449, 0.3373, 0.2497]], "relaxed_in": "r²SCAN+rVV10", "starting_structure": "a calculated one from the Materials Project"}, "values": {"filled_shells": {"Mn 3d": {"electrons_per_atom": 5.3, "centre_eV": -2.68, "lower_mark_eV": -4.0, "upper_mark_eV": -0.7}, "P 3p": {"electrons_per_atom": 2.9, "centre_eV": null, "lower_mark_eV": null, "upper_mark_eV": -2.9}, "S 3p": {"electrons_per_atom": 4.6, "centre_eV": -3.16, "lower_mark_eV": -6.5, "upper_mark_eV": -0.9}}, "shares_within_0.3_eV_of_the_valence_band_top_percent": {"S 3p": 62, "Mn 3d": 32, "P 3p": 2, "the rest": 4}, "shares_within_0.3_eV_of_the_conduction_band_bottom_percent": {"Mn 3d": 54, "S 3p": 17, "P 3p": 10, "the rest": 19}, "shares_of_the_highest_filled_state_percent": {"S 3p": 63, "Mn 3d": 29, "P 3p": 3, "the rest": 5}, "shares_of_the_lowest_empty_state_percent": {"Mn 3d": 49, "S 3p": 18, "P 3p": 12, "the rest": 21}}, "ground_state": {"method": "r²SCAN+rVV10", "program": "our DFT code", "energy_above_hull_meV_per_atom": 0, "magnetic_order": "antiferromagnetic"}, "notes_on_the_results": {"notes": ["Part of P 3p lies far down, among the s bands, which pull its lower mark down to −13.7 eV, and can pull its centre too, which comes out at −7.77 eV, so neither is given as a value."]}, "run_times": {"this_property": ["Our DFT code, r²SCAN+rVV10 single point with density of states (10 atoms, 100 k-points, 1,089-point k-mesh for the density of states, spin-polarised): 1.8 min on 16 vCPUs (Intel Xeon)."]}}